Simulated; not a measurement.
{"material": "amorphous B₀.₉Al₀.₁O₁.₅ on Ge", "family": "amorphous insulators on silicon, germanium and other cubic channels", "design": {"channel": "Ge", "host": "B", "guest": "Al", "share": 0.1, "nitrogen": 0}, "what": "one periodic stack of amorphous B₀.₉Al₀.₁O₁.₅ and Ge(001), with two interfaces", "formula": "Al6B58Ge88O112", "method": "A stack is periodic, with two abrupt interfaces on Ge(001), and has no native oxide, interlayer, hydrogen or fixed charge. The insulator has just enough extra anions to take the electrons of the faces' cut bonds. The insulator was melted and quenched between the faces by the learned potential PET-MAD, with every mass set to 25 u, under restraints that keep the channel whole, its back bonds free of anions, the anions apart and the film unpolarised. Then r²SCAN relaxed it for up to about eight steps at one k-point, with the channel's inner planes held, and lined up the two sides by the potentials at their atoms. The insulator's edges are medians over 6 cells of the glass alone, which PET-MAD quenched and r²SCAN relaxed. They are from PBE0 with 1/ε∞ of exact exchange, in one snapshot of PET-MAD's zero-point and 300 K vibrations. The channel's edges are HSE06's at r²SCAN's lattice, with the valence edge raised as spin–orbit coupling raises r²SCAN's. The code is our DFT code, but for the channel's lattice and spin–orbit shift and the glass's ε∞, which are VASP's.", "check_against_measurements": {"summary": "This method failed its check, against internal photoemission from one group on 12 channels and photoemission from seven groups on silicon. Between channels, a change in the insulator's conduction edge over the channel's valence edge was 0.68 eV off (root mean square), where 0.5 was allowed and predicting no change gives 0.70. A change of insulator was 0.69 eV off for electrons, against 0.64, and 0.87 for holes, against 0.92. Without silica, both were about twice as far off as predicting no change. Against internal photoemission, the conduction edges of insulators other than silica lay 0.5 eV too low on silicon, on average, and 0.5 eV too high on germanium. Barriers for holes were 0.7 eV too high on average, and Al₂O₃'s and HfO₂'s on silicon 0.9 to 2.3 eV too high. Nine of the alloy channels weren't compared, SiGe among them. The channel's gap, which the barrier for electrons subtracts, is unchecked, as are the density, the permittivity and the bonds.", "properties": {}}, "caveats": ["The potential feels no long-range field, and it sets where the ions near the interface end up, and so the interface's dipole. Melting eight pairs again in r²SCAN moved their mean barriers by up to 0.7 eV, and the standard errors leave that out.", "A stack has a gap if r²SCAN gives it over 0.3 eV at its one k-point. The others are averaged in, and the mean is unsound if they are the majority.", "By our own rule, a cell is partly crystallised if its cations' strongest Bragg peak is over half a perfect crystal's. Glassy ones have 0.15 to 0.4 of it, and some lie between.", "The hybrid's gaps of these glasses can miss those of real films by about 2 eV either way. Silica's is 9.9 eV against a measured 8.9 (Afanas'ev and Stesmans, 2000)."], "this_stack": {"electron_barrier_ev": 6.245, "hole_barrier_ev": 3.169, "r2scan_gap_at_one_k_point_ev": 0.144}, "mean_of_all_stacks": {"electron_barrier_ev": 5.152, "hole_barrier_ev": 4.262, "percent_with_a_gap": 50.0}, "partly_crystallised": false, "strongest_bragg_peak_of_the_cations": 0.139, "mean_atom_of_the_channel_faces": {"bonds_to_insulator_anions": 2.0, "bonds_to_insulator_cations": 0.062, "bonds_along_the_face": 0.125, "share_with_under_four_bonds": 0.062}, "largest_force_left_ev_angstrom": 0.337, "quench_ps": 13.8, "structure_from_learned_potential": {"lattice_angstrom": [[11.361, 0.0, 0.0], [0.0, 11.361, 0.0], [0.0, 0.0, 35.222]], "sites_fractional": [["Ge", 0.9976, 0.0026, 0.3988], ["Ge", 0.2967, 0.2709, 0.4007], ["Ge", 0.9999, 0.4942, 0.4085], ["Ge", 0.2295, 0.7138, 0.3973], ["Ge", 0.4582, 0.9532, 0.4271], ["Ge", 0.7801, 0.2741, 0.4039], ["Ge", 0.4992, 0.5075, 0.3893], ["Ge", 0.7006, 0.7102, 0.4076], ["Ge", 0.1261, 0.3704, 0.3666], ["Ge", 0.4101, 0.1141, 0.367], ["Ge", 0.1323, 0.8765, 0.363], ["Ge", 0.368, 0.6274, 0.3526], ["Ge", 0.633, 0.3675, 0.3607], ["Ge", 0.8698, 0.1276, 0.3608], ["Ge", 0.6069, 0.8768, 0.3704], ["Ge", 0.8691, 0.6224, 0.369], ["Ge", 0.0023, 0.2495, 0.3233], ["Ge", 0.2597, 0.0081, 0.325], ["Ge", 0.9965, 0.749, 0.3255], ["Ge", 0.2413, 0.4908, 0.3211], ["Ge", 0.5032, 0.2475, 0.3218], ["Ge", 0.7415, 0.9921, 0.3253], ["Ge", 0.5047, 0.7576, 0.3218], ["Ge", 0.7541, 0.5024, 0.3234], ["Ge", 0.125, 0.125, 0.2822], ["Ge", 0.375, 0.375, 0.2822], ["Ge", 0.125, 0.625, 0.2822], ["Ge", 0.375, 0.875, 0.2822], ["Ge", 0.625, 0.125, 0.2822], ["Ge", 0.875, 0.375, 0.2822], ["Ge", 0.625, 0.625, 0.2822], ["Ge", 0.875, 0.875, 0.2822], ["Ge", 0.0, 0.0, 0.2419], ["Ge", 0.25, 0.25, 0.2419], ["Ge", 0.0, 0.5, 0.2419], ["Ge", 0.25, 0.75, 0.2419], ["Ge", 0.5, 0.0, 0.2419], ["Ge", 0.75, 0.25, 0.2419], ["Ge", 0.5, 0.5, 0.2419], ["Ge", 0.75, 0.75, 0.2419], ["Ge", 0.125, 0.375, 0.2016], ["Ge", 0.375, 0.125, 0.2016], ["Ge", 0.125, 0.875, 0.2016], ["Ge", 0.375, 0.625, 0.2016], ["Ge", 0.625, 0.375, 0.2016], ["Ge", 0.875, 0.125, 0.2016], ["Ge", 0.625, 0.875, 0.2016], ["Ge", 0.875, 0.625, 0.2016], ["Ge", 0.0, 0.25, 0.1613], ["Ge", 0.25, 0.0, 0.1613], ["Ge", 0.0, 0.75, 0.1613], ["Ge", 0.25, 0.5, 0.1613], ["Ge", 0.5, 0.25, 0.1613], ["Ge", 0.75, 0.0, 0.1613], ["Ge", 0.5, 0.75, 0.1613], ["Ge", 0.75, 0.5, 0.1613], ["Ge", 0.125, 0.125, 0.121], ["Ge", 0.375, 0.375, 0.121], ["Ge", 0.125, 0.625, 0.121], ["Ge", 0.375, 0.875, 0.121], ["Ge", 0.625, 0.125, 0.121], ["Ge", 0.875, 0.375, 0.121], ["Ge", 0.625, 0.625, 0.121], ["Ge", 0.875, 0.875, 0.121], ["Ge", 0.9953, 0.0047, 0.0803], ["Ge", 0.2422, 0.2585, 0.0826], ["Ge", 0.0081, 0.4948, 0.0793], ["Ge", 0.2505, 0.749, 0.0784], ["Ge", 0.4977, 0.9998, 0.082], ["Ge", 0.7495, 0.2561, 0.0794], ["Ge", 0.4977, 0.5041, 0.0812], ["Ge", 0.7521, 0.7507, 0.0819], ["Ge", 0.1184, 0.3606, 0.0348], ["Ge", 0.3722, 0.1345, 0.0469], ["Ge", 0.1157, 0.8749, 0.0411], ["Ge", 0.3768, 0.6192, 0.0366], ["Ge", 0.6174, 0.3791, 0.0405], ["Ge", 0.8817, 0.1403, 0.0388], ["Ge", 0.6141, 0.8647, 0.044], ["Ge", 0.881, 0.6266, 0.0434], ["Ge", 0.0079, 0.1984, 0.9801], ["Ge", 0.231, 0.0251, 0.0096], ["Ge", 0.0082, 0.7362, 0.9993], ["Ge", 0.3002, 0.4411, 0.002], ["Ge", 0.4596, 0.279, 0.0039], ["Ge", 0.7349, 0.0081, 0.0111], ["Ge", 0.5301, 0.7218, 0.9938], ["Ge", 0.739, 0.5217, 0.0057], ["O", 0.0679, 0.8547, 0.5633], ["O", 0.9311, 0.3266, 0.8218], ["O", 0.8402, 0.9073, 0.9922], ["O", 0.6694, 0.4144, 0.7994], ["B", 0.0888, 0.5833, 0.5689], ["O", 0.0414, 0.0724, 0.4434], ["O", 0.6478, 0.0957, 0.9806], ["O", 0.2494, 0.1774, 0.5097], ["B", 0.6907, 0.9998, 0.7278], ["O", 0.8671, 0.6986, 0.6018], ["O", 0.2278, 0.4477, 0.7466], ["O", 0.369, 0.0416, 0.544], ["Al", 0.9862, 0.0373, 0.6544], ["O", 0.7788, 0.2769, 0.9314], ["O", 0.6544, 0.6782, 0.8946], ["B", 0.8054, 0.6972, 0.8046], ["O", 0.8811, 0.945, 0.5589], ["B", 0.1739, 0.9053, 0.5553], ["O", 0.8185, 0.0332, 0.6524], ["B", 0.0002, 0.7101, 0.7754], ["O", 0.0386, 0.1681, 0.671], ["O", 0.2748, 0.8744, 0.5727], ["O", 0.6702, 0.3525, 0.4881], ["B", 0.2657, 0.0711, 0.5274], ["B", 0.9869, 0.9359, 0.5778], ["O", 0.9415, 0.7756, 0.9552], ["O", 0.0096, 0.7445, 0.6493], ["B", 0.8675, 0.2336, 0.5783], ["O", 0.5524, 0.8416, 0.9622], ["B", 0.5545, 0.1069, 0.9564], ["O", 0.1711, 0.9977, 0.5295], ["B", 0.0959, 0.364, 0.9278], ["B", 0.1891, 0.0196, 0.8634], ["B", 0.5984, 0.0359, 0.4962], ["O", 0.9154, 0.658, 0.7982], ["B", 0.9815, 0.0132, 0.8596], ["O", 0.7736, 0.8237, 0.8637], ["B", 0.4552, 0.4021, 0.8726], ["B", 0.6604, 0.3779, 0.8358], ["O", 0.5501, 0.176, 0.7721], ["O", 0.2106, 0.5848, 0.5655], ["O", 0.1832, 0.5282, 0.8597], ["O", 0.3972, 0.8377, 0.8342], ["B", 0.2702, 0.6455, 0.4671], ["B", 0.235, 0.6003, 0.8331], ["O", 0.3845, 0.4555, 0.5591], ["B", 0.5712, 0.4109, 0.4983], ["O", 0.0312, 0.48, 0.4616], ["O", 0.1279, 0.3104, 0.7101], ["O", 0.1729, 0.6762, 0.485], ["O", 0.6506, 0.4394, 0.9315], ["B", 0.8134, 0.902, 0.8894], ["B", 0.2798, 0.8254, 0.8359], ["O", 0.7392, 0.6474, 0.8335], ["O", 0.7628, 0.786, 0.7817], ["B", 0.9598, 0.9974, 0.4609], ["O", 0.8287, 0.2167, 0.5406], ["B", 0.3907, 0.4518, 0.4591], ["O", 0.8417, 0.5592, 0.6834], ["O", 0.9164, 0.2361, 0.8825], ["O", 0.6225, 0.9654, 0.5247], ["O", 0.1431, 0.7649, 0.7003], ["O", 0.3684, 0.3295, 0.8671], ["O", 0.7247, 0.2003, 0.444], ["O", 0.6944, 0.8003, 0.5838], ["O", 0.3857, 0.8626, 0.9219], ["B", 0.7684, 0.9234, 0.6657], ["O", 0.1383, 0.2829, 0.8311], ["O", 0.9318, 0.0012, 0.4976], ["O", 0.2272, 0.7193, 0.8376], ["O", 0.1422, 0.1229, 0.9837], ["B", 0.1457, 0.689, 0.7292], ["O", 0.179, 0.657, 0.9111], ["O", 0.7543, 0.5019, 0.7468], ["B", 0.1398, 0.3657, 0.7437], ["O", 0.6109, 0.1571, 0.4985], ["O", 0.0384, 0.341, 0.9625], ["O", 0.8881, 0.3742, 0.4177], ["O", 0.9651, 0.3071, 0.5711], ["O", 0.3802, 0.4225, 0.419], ["B", 0.8016, 0.5278, 0.7138], ["O", 0.9185, 0.6783, 0.4671], ["B", 0.7773, 0.7758, 0.609], ["Al", 0.2338, 0.2553, 0.8683], ["O", 0.7272, 0.7547, 0.4541], ["B", 0.2524, 0.0851, 0.7414], ["B", 0.477, 0.903, 0.8138], ["O", 0.4502, 0.01, 0.7997], ["O", 0.748, 0.3203, 0.8546], ["O", 0.774, 0.8269, 0.6452], ["O", 0.3248, 0.9645, 0.9747], ["B", 0.2298, 0.2266, 0.476], ["B", 0.7046, 0.4028, 0.7634], ["B", 0.3212, 0.563, 0.5588], ["B", 0.0487, 0.317, 0.8096], ["O", 0.6569, 0.6333, 0.9795], ["O", 0.073, 0.4771, 0.9148], ["O", 0.47, 0.3846, 0.4775], ["B", 0.2526, 0.549, 0.7649], ["O", 0.0137, 0.0035, 0.6074], ["B", 0.3931, 0.5286, 0.9343], ["O", 0.0146, 0.9206, 0.6845], ["B", 0.9723, 0.6791, 0.6196], ["O", 0.0455, 0.8166, 0.7827], ["O", 0.6692, 0.963, 0.7639], ["O", 0.1652, 0.2861, 0.9115], ["B", 0.1427, 0.5519, 0.8952], ["O", 0.4478, 0.4999, 0.9], ["B", 0.874, 0.2166, 0.9182], ["O", 0.2675, 0.1034, 0.866], ["B", 0.2977, 0.8827, 0.9474], ["B", 0.3762, 0.9412, 0.568], ["Al", 0.5918, 0.5752, 0.9223], ["O", 0.0826, 0.014, 0.8819], ["O", 0.8292, 0.1916, 0.6114], ["O", 0.0435, 0.6438, 0.7461], ["O", 0.9109, 0.9219, 0.4336], ["Al", 0.0345, 0.6152, 0.4916], ["O", 0.319, 0.7163, 0.4388], ["O", 0.3711, 0.1117, 0.7468], ["O", 0.9297, 0.1372, 0.9419], ["O", 0.2921, 0.1929, 0.4443], ["O", 0.1192, 0.6476, 0.9769], ["O", 0.1872, 0.0309, 0.7678], ["O", 0.207, 0.1193, 0.7075], ["O", 0.6777, 0.045, 0.6018], ["O", 0.4737, 0.9141, 0.5855], ["Al", 0.095, 0.9516, 0.7955], ["O", 0.3034, 0.4725, 0.9514], ["O", 0.2835, 0.5462, 0.8027], ["O", 0.0486, 0.5983, 0.6048], ["O", 0.6886, 0.3058, 0.7418], ["O", 0.5827, 0.8459, 0.8102], ["O", 0.4608, 0.6182, 0.9498], ["B", 0.6692, 0.2354, 0.477], ["B", 0.1212, 0.1977, 0.6963], ["B", 0.0536, 0.371, 0.4788], ["O", 0.7225, 0.9199, 0.7012], ["B", 0.8551, 0.8598, 0.9568], ["O", 0.2023, 0.9221, 0.8364], ["O", 0.1204, 0.6097, 0.407], ["B", 0.053, 0.8104, 0.678], ["O", 0.5608, 0.4067, 0.8551], ["B", 0.8291, 0.7515, 0.4754], ["B", 0.4892, 0.9098, 0.9375], ["O", 0.6734, 0.1157, 0.72], ["O", 0.831, 0.8182, 0.5078], ["O", 0.9891, 0.0254, 0.8218], ["O", 0.2504, 0.6539, 0.7455], ["O", 0.1605, 0.3248, 0.4706], ["O", 0.4871, 0.2078, 0.9594], ["O", 0.4138, 0.6377, 0.5458], ["B", 0.4689, 0.529, 0.5429], ["B", 0.7182, 0.7149, 0.8648], ["O", 0.5894, 0.598, 0.4183], ["O", 0.3289, 0.5392, 0.4748], ["O", 0.0209, 0.5712, 0.5377], ["O", 0.0597, 0.3453, 0.7719], ["O", 0.8165, 0.4369, 0.9722], ["Al", 0.6203, 0.9301, 0.5734], ["B", 0.673, 0.8634, 0.7851], ["B", 0.7681, 0.0893, 0.6193], ["B", 0.7482, 0.3857, 0.9436], ["B", 0.1628, 0.7056, 0.9454], ["B", 0.6342, 0.1988, 0.7455], ["O", 0.8768, 0.996, 0.8784], ["O", 0.5223, 0.023, 0.9302], ["O", 0.5703, 0.4961, 0.5253], ["O", 0.195, 0.822, 0.9504], ["B", 0.4571, 0.0969, 0.7728], ["O", 0.7868, 0.8895, 0.9274], ["B", 0.9277, 0.2868, 0.5339], ["O", 0.9708, 0.3186, 0.5], ["B", 0.8785, 0.9181, 0.5208], ["B", 0.8664, 0.2959, 0.8521], ["O", 0.5622, 0.9935, 0.4604]]}, "structure_after_r2scan": {"lattice_angstrom": [[11.361, 0.0, 0.0], [0.0, 11.361, 0.0], [0.0, 0.0, 35.222]], "sites_fractional": [["Ge", 0.9988, 0.0093, 0.3975], ["Ge", 0.2993, 0.2771, 0.4009], ["Ge", 0.0026, 0.503, 0.4085], ["Ge", 0.2319, 0.7197, 0.398], ["Ge", 0.4525, 0.9652, 0.4285], ["Ge", 0.7843, 0.2762, 0.4041], ["Ge", 0.5029, 0.5131, 0.3888], ["Ge", 0.7013, 0.7182, 0.4072], ["Ge", 0.1283, 0.3749, 0.3656], ["Ge", 0.4054, 0.1133, 0.3653], ["Ge", 0.1328, 0.8805, 0.3637], ["Ge", 0.3689, 0.6316, 0.3534], ["Ge", 0.633, 0.3676, 0.3623], ["Ge", 0.8696, 0.1299, 0.3602], ["Ge", 0.6046, 0.8856, 0.3683], ["Ge", 0.87, 0.6283, 0.367], ["Ge", 0.0034, 0.2516, 0.323], ["Ge", 0.2588, 0.0072, 0.3241], ["Ge", 0.9987, 0.7526, 0.3252], ["Ge", 0.2444, 0.4938, 0.3209], ["Ge", 0.5036, 0.2483, 0.3221], ["Ge", 0.7424, 0.9949, 0.3244], ["Ge", 0.5061, 0.7593, 0.3213], ["Ge", 0.7533, 0.503, 0.3237], ["Ge", 0.125, 0.125, 0.2822], ["Ge", 0.375, 0.375, 0.2822], ["Ge", 0.125, 0.625, 0.2822], ["Ge", 0.375, 0.875, 0.2822], ["Ge", 0.625, 0.125, 0.2822], ["Ge", 0.875, 0.375, 0.2822], ["Ge", 0.625, 0.625, 0.2822], ["Ge", 0.875, 0.875, 0.2822], ["Ge", 0.0, 0.0, 0.2419], ["Ge", 0.25, 0.25, 0.2419], ["Ge", 0.0, 0.5, 0.2419], ["Ge", 0.25, 0.75, 0.2419], ["Ge", 0.5, 0.0, 0.2419], ["Ge", 0.75, 0.25, 0.2419], ["Ge", 0.5, 0.5, 0.2419], ["Ge", 0.75, 0.75, 0.2419], ["Ge", 0.125, 0.375, 0.2016], ["Ge", 0.375, 0.125, 0.2016], ["Ge", 0.125, 0.875, 0.2016], ["Ge", 0.375, 0.625, 0.2016], ["Ge", 0.625, 0.375, 0.2016], ["Ge", 0.875, 0.125, 0.2016], ["Ge", 0.625, 0.875, 0.2016], ["Ge", 0.875, 0.625, 0.2016], ["Ge", 0.0, 0.25, 0.1613], ["Ge", 0.25, 0.0, 0.1613], ["Ge", 0.0, 0.75, 0.1613], ["Ge", 0.25, 0.5, 0.1613], ["Ge", 0.5, 0.25, 0.1613], ["Ge", 0.75, 0.0, 0.1613], ["Ge", 0.5, 0.75, 0.1613], ["Ge", 0.75, 0.5, 0.1613], ["Ge", 0.125, 0.125, 0.121], ["Ge", 0.375, 0.375, 0.121], ["Ge", 0.125, 0.625, 0.121], ["Ge", 0.375, 0.875, 0.121], ["Ge", 0.625, 0.125, 0.121], ["Ge", 0.875, 0.375, 0.121], ["Ge", 0.625, 0.625, 0.121], ["Ge", 0.875, 0.875, 0.121], ["Ge", 0.9979, 0.0009, 0.0817], ["Ge", 0.2395, 0.255, 0.0806], ["Ge", 0.0003, 0.4996, 0.0778], ["Ge", 0.2512, 0.7474, 0.079], ["Ge", 0.4988, 0.9982, 0.0816], ["Ge", 0.7489, 0.2556, 0.0801], ["Ge", 0.5004, 0.5031, 0.0811], ["Ge", 0.7524, 0.7493, 0.082], ["Ge", 0.1329, 0.3881, 0.0316], ["Ge", 0.3728, 0.1315, 0.0453], ["Ge", 0.1183, 0.8734, 0.0419], ["Ge", 0.3813, 0.6234, 0.0368], ["Ge", 0.6199, 0.3768, 0.04], ["Ge", 0.8741, 0.1272, 0.0419], ["Ge", 0.6176, 0.863, 0.0434], ["Ge", 0.8754, 0.6288, 0.0398], ["Ge", 0.9967, 0.1791, 0.9865], ["Ge", 0.2336, 0.0176, 0.0092], ["Ge", 0.0068, 0.7445, 0.9994], ["Ge", 0.3189, 0.4457, 0.0021], ["Ge", 0.4644, 0.2758, 0.0039], ["Ge", 0.7361, 0.0001, 0.0087], ["Ge", 0.5316, 0.7252, 0.9946], ["Ge", 0.7359, 0.5168, 0.0029], ["O", 0.0672, 0.8308, 0.5581], ["O", 0.9028, 0.3123, 0.8228], ["O", 0.8424, 0.9164, 0.9839], ["O", 0.6301, 0.374, 0.7995], ["B", 0.0649, 0.5593, 0.5684], ["O", 0.0355, 0.0914, 0.4405], ["O", 0.64, 0.0974, 0.9845], ["O", 0.2133, 0.169, 0.5054], ["B", 0.6534, 0.9531, 0.7202], ["O", 0.8429, 0.6779, 0.5934], ["O", 0.1794, 0.4243, 0.748], ["O", 0.3532, 0.0334, 0.5315], ["Al", 0.9751, 0.9983, 0.6548], ["O", 0.7512, 0.2615, 0.9331], ["O", 0.646, 0.6563, 0.8949], ["B", 0.7744, 0.6866, 0.8021], ["O", 0.896, 0.9522, 0.5563], ["B", 0.1681, 0.8845, 0.5465], ["O", 0.8087, 0.9942, 0.6461], ["B", 0.9717, 0.7202, 0.7748], ["O", 0.0242, 0.1284, 0.6731], ["O", 0.2765, 0.8548, 0.5585], ["O", 0.677, 0.3691, 0.4885], ["B", 0.243, 0.0602, 0.5197], ["B", 0.993, 0.9123, 0.5763], ["O", 0.9498, 0.7743, 0.9531], ["O", 0.9499, 0.7185, 0.6492], ["B", 0.8834, 0.2093, 0.5764], ["O", 0.5585, 0.8396, 0.9611], ["B", 0.5545, 0.1064, 0.9569], ["O", 0.1527, 0.9815, 0.5227], ["B", 0.0932, 0.3629, 0.9424], ["B", 0.1475, 0.9996, 0.8667], ["B", 0.6043, 0.0549, 0.4913], ["O", 0.8924, 0.6784, 0.8016], ["B", 0.9473, 0.0072, 0.8532], ["O", 0.7181, 0.8206, 0.8598], ["B", 0.4243, 0.3831, 0.8758], ["B", 0.6272, 0.352, 0.837], ["O", 0.5377, 0.1217, 0.7731], ["O", 0.1756, 0.509, 0.5659], ["O", 0.1155, 0.5197, 0.8681], ["O", 0.3472, 0.7906, 0.829], ["B", 0.2685, 0.6476, 0.4681], ["B", 0.1597, 0.5862, 0.8378], ["O", 0.3534, 0.4016, 0.5471], ["B", 0.5706, 0.4149, 0.4986], ["O", 0.0253, 0.4857, 0.4608], ["O", 0.1204, 0.258, 0.7156], ["O", 0.1703, 0.6712, 0.4865], ["O", 0.6211, 0.4237, 0.9365], ["B", 0.7843, 0.8947, 0.8809], ["B", 0.2314, 0.8019, 0.8357], ["O", 0.7137, 0.6347, 0.8318], ["O", 0.7193, 0.7507, 0.7742], ["B", 0.9527, 0.019, 0.4589], ["O", 0.8279, 0.2255, 0.5409], ["B", 0.3926, 0.4573, 0.4572], ["O", 0.8113, 0.4913, 0.6824], ["O", 0.8933, 0.2323, 0.8845], ["O", 0.6259, 0.9694, 0.515], ["O", 0.112, 0.7118, 0.6929], ["O", 0.3305, 0.3157, 0.8763], ["O", 0.7484, 0.2132, 0.4478], ["O", 0.6909, 0.7946, 0.5675], ["O", 0.3934, 0.8641, 0.9208], ["B", 0.7426, 0.8906, 0.657], ["O", 0.1045, 0.2705, 0.841], ["O", 0.9202, 0.0285, 0.4951], ["O", 0.1623, 0.7062, 0.8414], ["O", 0.1276, 0.1001, 0.9842], ["B", 0.1057, 0.6637, 0.7274], ["O", 0.1798, 0.6427, 0.9165], ["O", 0.7353, 0.4545, 0.7489], ["B", 0.1153, 0.3215, 0.7477], ["O", 0.6201, 0.173, 0.4987], ["O", 0.0567, 0.3321, 0.9841], ["O", 0.8932, 0.3824, 0.4105], ["O", 0.9909, 0.268, 0.5688], ["O", 0.3729, 0.4276, 0.4173], ["B", 0.7754, 0.4703, 0.7142], ["O", 0.9212, 0.6852, 0.4628], ["B", 0.7532, 0.7584, 0.5972], ["Al", 0.1983, 0.2375, 0.8775], ["O", 0.7313, 0.7693, 0.4525], ["B", 0.253, 0.0475, 0.736], ["B", 0.432, 0.8526, 0.8092], ["O", 0.4205, 0.9678, 0.8006], ["O", 0.7222, 0.3148, 0.8577], ["O", 0.7274, 0.8022, 0.6332], ["O", 0.3293, 0.9669, 0.9732], ["B", 0.2164, 0.2273, 0.4731], ["B", 0.6796, 0.3579, 0.7652], ["B", 0.2888, 0.501, 0.56], ["B", 0.0227, 0.2897, 0.8147], ["O", 0.6475, 0.626, 0.9776], ["O", 0.0643, 0.4743, 0.9325], ["O", 0.4826, 0.3952, 0.4715], ["B", 0.1907, 0.5252, 0.7679], ["O", 0.0204, 0.954, 0.6102], ["B", 0.3805, 0.5229, 0.9329], ["O", 0.9944, 0.8829, 0.6861], ["B", 0.9391, 0.6595, 0.6161], ["O", 0.028, 0.8226, 0.7789], ["O", 0.5983, 0.902, 0.7506], ["O", 0.1381, 0.2769, 0.9231], ["B", 0.1179, 0.5438, 0.9053], ["O", 0.4291, 0.4907, 0.8986], ["B", 0.8551, 0.2154, 0.9202], ["O", 0.2215, 0.083, 0.8766], ["B", 0.3051, 0.8834, 0.946], ["B", 0.3709, 0.9317, 0.5546], ["Al", 0.5769, 0.5649, 0.9244], ["O", 0.0342, 0.9868, 0.8803], ["O", 0.85, 0.1536, 0.6079], ["O", 0.9974, 0.6463, 0.7453], ["O", 0.9096, 0.9356, 0.4328], ["Al", 0.0274, 0.6207, 0.4918], ["O", 0.3149, 0.7241, 0.4407], ["O", 0.3747, 0.0484, 0.7397], ["O", 0.9243, 0.1494, 0.9444], ["O", 0.2927, 0.1971, 0.4439], ["O", 0.1267, 0.6562, 0.9822], ["O", 0.1823, 0.0239, 0.7657], ["O", 0.2077, 0.0762, 0.7014], ["O", 0.6785, 0.0338, 0.5938], ["O", 0.4704, 0.913, 0.572], ["Al", 0.0812, 0.9552, 0.7927], ["O", 0.2977, 0.4608, 0.9521], ["O", 0.1907, 0.5229, 0.8071], ["O", 0.029, 0.5885, 0.6039], ["O", 0.6723, 0.2581, 0.7445], ["O", 0.5285, 0.7854, 0.8004], ["O", 0.4447, 0.613, 0.9486], ["B", 0.6832, 0.2521, 0.4788], ["B", 0.1135, 0.1525, 0.6968], ["B", 0.0496, 0.3753, 0.4775], ["O", 0.6967, 0.8838, 0.6924], ["B", 0.8621, 0.8577, 0.9503], ["O", 0.1757, 0.9135, 0.8368], ["O", 0.121, 0.6152, 0.4051], ["B", 0.0186, 0.7713, 0.676], ["O", 0.5245, 0.3699, 0.8559], ["B", 0.8377, 0.7644, 0.4722], ["B", 0.4965, 0.9095, 0.9364], ["O", 0.658, 0.0727, 0.7188], ["O", 0.8503, 0.8322, 0.5035], ["O", 0.978, 0.0372, 0.8177], ["O", 0.2029, 0.6281, 0.7478], ["O", 0.1529, 0.3283, 0.4655], ["O", 0.4841, 0.2053, 0.9591], ["O", 0.3817, 0.5848, 0.5604], ["B", 0.4405, 0.4883, 0.5458], ["B", 0.69, 0.7015, 0.8629], ["O", 0.5919, 0.6067, 0.4172], ["O", 0.3324, 0.5433, 0.474], ["O", 0.0008, 0.571, 0.5363], ["O", 0.0432, 0.2898, 0.7766], ["O", 0.8057, 0.4296, 0.9679], ["Al", 0.6184, 0.9279, 0.5632], ["B", 0.616, 0.8108, 0.7749], ["B", 0.7719, 0.0614, 0.6134], ["B", 0.7243, 0.3723, 0.9442], ["B", 0.1702, 0.7043, 0.949], ["B", 0.619, 0.1501, 0.7462], ["O", 0.832, 0.9907, 0.8639], ["O", 0.5324, 0.0226, 0.9299], ["O", 0.5497, 0.4787, 0.5301], ["O", 0.2043, 0.8201, 0.9497], ["B", 0.4461, 0.0413, 0.7706], ["O", 0.7991, 0.8749, 0.9191], ["B", 0.9361, 0.279, 0.5338], ["O", 0.9711, 0.3259, 0.5005], ["B", 0.8857, 0.9351, 0.5181], ["B", 0.839, 0.2878, 0.8538], ["O", 0.5628, 0.0319, 0.4538]]}, "definitions": "The barrier for holes is the channel's valence edge less the insulator's, and that for electrons is the insulator's conduction edge less the channel's. By our own rule, the glass's valence edge passes over one filled level for every 20 anions, which in oxides usually puts it 0.2 to 0.7 eV under the highest, and with nitrogen can put it further. Its conduction edge passes over up to as many empty levels that are spread over fewer than ten atoms.", "run_times": ["r²SCAN and HSE06 on the channel's crystal in our DFT code (8 atoms): 44 s on 16 vCPUs (Intel Xeon).", "melt, quench and vibrations of the glass with PET-MAD, 6 runs (130 atoms): 1,109 to 1,446 s each on 4 vCPUs (Intel Xeon).", "r²SCAN relaxation of the glass in our DFT code, 6 runs (130 atoms): 233 to 2,054 s each on 16 vCPUs (AMD EPYC, Intel Xeon).", "levels of the glass in our DFT code, once with HSE06 and twice with dielectric-dependent PBE0, 6 runs (130 atoms): 219 to 491 s each on 16 vCPUs (AMD EPYC, Intel Xeon).", "melt and quench of the insulator on the channel with PET-MAD, 10 runs (264 atoms): 1,497 to 3,263 s each on 16 vCPUs (AMD EPYC).", "r²SCAN relaxation of the stack in our DFT code, 10 runs (264 atoms): 320 to 585 s each on 16 vCPUs (AMD EPYC, Intel Xeon)."]}